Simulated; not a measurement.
{"formula": "Li4AgCu3F12", "space_group": "Im-3", "property": "plasma frequency and Fermi velocity", "method": {"name": "r²SCAN+U (U = 3 eV on Cu)", "program": "The DFT code and BoltzTraP2 26.3.1", "known_error": "In our tests on 28 metals, its plasma frequencies missed the measured ones by 13% in the median and were mostly too high, most of all in the magnets Fe and FeSn, at 1.7 and 2.6 times the measured."}, "notes": ["BoltzTraP2 interpolated the bands from 159 irreducible k-points. The sums over the Fermi surface are at 300 K, without spin–orbit coupling. The plasma frequency is Drude's, unscreened. All electrons are taken to have one mean free path λ, which isn't calculated. Correlations that make electrons heavier are left out.", "These figures depend on the U, and this method can leave a real Mott insulator metallic.", "These are the figures of the magnetic order that is given, and can change much with that order.", "The remaining notes are on the crystal's structure and ground state.", "r²SCAN+U can choose the wrong magnetic order, or give one to a crystal that really has none."], "caution": "The crystal's structure or ground state is in some doubt; see the notes after the results.", "values": {"plasma_frequency_eV": 0.99, "rms_fermi_velocity_1e5_m_per_s": 0.82, "resistivity_times_mean_free_path_1e-16_ohm_m2": 44.4, "spin_polarisation_of_current_percent": 100}, "structure": {"cell": {"a": 7.357}, "sites": [["Li", "8c", 0.25, 0.25, 0.25], ["Ag", "2a", 0, 0, 0], ["Cu", "6b", 0, 0.5, 0.5], ["F", "24g", 0, 0.1735, 0.3142]], "relaxed_in": "r²SCAN+U (U = 3 eV on Cu)", "starting_structure": "a calculated one from the Alexandria database"}, "ground_state": {"method": "r²SCAN+U", "program": "dft", "energy_above_hull_meV_per_atom": 43, "magnetic_order": "ferrimagnetic", "kind_of_order_is_decided_in_this_method": false}, "notes_on_the_results": {"notes": ["The mean plasma frequency is 0.99 eV for the majority spin and 0.00 eV for the minority spin, which add in squares. In these sums the two spins have 0.56 and 0.00 states per eV and atom. With one relaxation time, the current's spin polarisation is 100%, in favour of the majority spin.", "The remaining notes are on the crystal's structure and ground state.", "The magnetic order is undecided, since the lowest states are too close to rank with confidence.", "The ground state's Fermi level lies less than 0.1 eV below a gap of about 2.9 eV, with 1 hole between them for every 20 atoms. A functional without exact exchange, or a high symmetry, can spread out a carrier that the real crystal traps.", "The crystal comes out as a metal with its U, which suits insulators: a U favours moments, and an order of charges or orbitals that would open a gap can be missed."]}, "run_times": {"this_property": ["r²SCAN+U single point with band energies, 5 runs (20 atoms, 8×8×8 k-mesh, spin-polarised): from 26 s (bands at 35 k-points) to 56 s (bands at 320 k-points) on 16 vCPUs (Intel Xeon), summing to 3.5 min.", "BoltzTraP2, band interpolation and Boltzmann transport, 3 runs (20 atoms, 10 bands): from 5 s (35 irreducible k-points) to 6 s (76 irreducible k-points) on 4 vCPUs (AMD EPYC), summing to 16 s.", "Together these used 57 vCPU-minutes."]}}